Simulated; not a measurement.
{"formula": "SrPd4Zn2Al", "space_group": "R-3m", "property": "electric field gradients and quadrupole couplings", "method": {"name": "r²SCAN", "program": "our DFT code", "known_error": "In our tests on 74 crystals, 83 quadrupole couplings of various elements lay typically 10% from the measured ones, and within 25% four times in five, though small ones can be far off."}, "notes": ["The gradients are for atoms at rest. Vzz is the tensor's principal value of largest size. A coupling is the size of eQVzz/h, for the isotope's tabulated quadrupole moment Q (Stone, IAEA, INDC(NDS)-0833, 2021). A site's number counts its element's sites in the structure's order."], "caution": "Some of these results are doubtful; see the notes after them.", "values": {"sites": {"Sr": {"Vzz_1e21_V_per_m2": -8.31, "asymmetry": 0.0, "isotope": "87Sr", "quadrupole_coupling_size_MHz": 61.3, "highest_NQR_line_MHz": 10.2}, "Pd1": {"Vzz_1e21_V_per_m2": 0.46, "asymmetry": 0.0, "isotope": "105Pd", "quadrupole_coupling_size_MHz": 7.33, "highest_NQR_line_MHz": 2.2}, "Pd2": {"Vzz_1e21_V_per_m2": 8.74, "asymmetry": 0.0, "isotope": "105Pd", "quadrupole_coupling_size_MHz": 140, "highest_NQR_line_MHz": 41.9}, "Zn": {"Vzz_1e21_V_per_m2": 4.13, "asymmetry": 0.0, "isotope": "67Zn", "quadrupole_coupling_size_MHz": 12.2, "highest_NQR_line_MHz": 3.66}, "Al": {"Vzz_1e21_V_per_m2": -0.61, "asymmetry": 0.0, "Vzz_axis": "along c (towards a neighbouring Pd)", "isotope": "27Al", "quadrupole_coupling_size_MHz": 2.15, "highest_NQR_line_MHz": 0.646}}}, "structure": {"cell": {"a": 4.305, "c": 26.554}, "sites": [["Sr", "3a", 0, 0, 0], ["Pd", "6c", 0, 0, 0.1343], ["Pd", "6c", 0, 0, 0.409], ["Zn", "6c", 0, 0, 0.2366], ["Al", "3b", 0, 0, 0.5]], "relaxed_in": "r²SCAN", "starting_structure": "a calculated one from the Alexandria database"}, "ground_state": {"method": "r²SCAN", "program": "our DFT code", "energy_above_hull_meV_per_atom": 91, "magnetic_order": "none"}, "notes_on_the_results": {"notes": ["By Löwdin's projections, Al's p orbital along the axis of Vzz holds 0.78 electrons, and the two across it 0.84 each on average. These counts move charge from anions to cations, so they compare only between sites with like neighbours, and to about 0.03 electron. In our tests an imbalance of under 0.2 electron followed the gradient poorly.", "The gradient at Pd1 and Pd2 is what is left of large parts that cancel. In our repeats of gradients over 0.3 × 10²¹ V/m² that passed our other checks, our DFT code's and VASP's sizes differed by over a quarter at 3 of 36 sites of Pd and 12 of 55 of Pt.", "At Sr, Pd1, Pd2 and Zn, a coarser mesh of k-points may change the gradient by up to a quarter, or by 0.04 × 10²¹ V/m² where it is small."]}, "run_times": {"this_property": ["Our DFT code, r²SCAN single point with electric field gradients (8 atoms, 3,200 k-points): 18 s on 16 vCPUs (AMD EPYC).", "Our DFT code, r²SCAN single point with electric field gradients (8 atoms, 1,350 k-points): 24 s on 4 vCPUs (AMD EPYC).", "Our DFT code, r²SCAN single point (8 atoms, 722 k-points): 31 s on 4 vCPUs (Intel Xeon).", "Together these used 8.5 vCPU-minutes."]}}